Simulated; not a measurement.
{"formula": "Ag2SnF7", "space_group": "C2/c", "property": "lattice thermal conductivity", "of": {"temperature_K": 300}, "method": {"name": "the phonons' Boltzmann equation with three-phonon, four-phonon and isotope scattering but none by spins, and wave-like tunnelling between branches, on forces from r²SCAN", "program": "The DFT code, phono3py 4.13 and FourPhonon 1.3, with our own scripts for the force constants", "known_error": "In our tests near 300 K, some in PBEsol, crystals that were too anharmonic for this method or had imaginary modes came out at 0.3 to 4 times the measured value."}, "notes": ["The crystal is taken as perfectly ordered, and any mixing of its elements on one kind of site, as in a solid solution, would usually lower the conductivity, and greatly if their masses differ widely.", "The forces are those of the ferromagnetic state that was calculated, at 0 K. Heat that the spins carry is left out, and so is their scattering of phonons. That scattering would lower the lattice's part, above all where the spins are disordered. In our test at 300 K, MnF₂, MnO and MnTe, and NiO and Fe₂O₃ with a U, came out at 0.7 to 1.4 times their measured conductivities, but Cr₂O₃ at 3.4 times.", "Wavevectors q are in the reciprocal axes of the conventional cell.", "The values leave out spin–orbit coupling.", "The remaining notes are on the crystal's structure and ground state.", "r²SCAN can choose the wrong magnetic order, or give one to a crystal that really has none."], "caution": "Some of these results are doubtful; see the notes after them.", "structure": {"cell": {"a": 11.772, "b": 6.48, "c": 8.548, "beta": 124.18}, "sites": [["Ag", "8f", 0.1929, 0.0708, 0.2923], ["Sn", "4e", 0, 0.6336, 0.25], ["F", "4e", 0, 0.9729, 0.25], ["F", "8f", 0.1423, 0.2989, 0.0184], ["F", "8f", 0.1311, 0.3923, 0.3306], ["F", "8f", 0.1192, 0.2778, 0.6569]], "relaxed_in": "r²SCAN", "starting_structure": "a calculated one from the Alexandria database"}, "values": {"conductivity_W_per_m_K": null}, "ground_state": {"method": "r²SCAN", "program": "dft", "energy_above_hull_meV_per_atom": 28, "magnetic_order": "ferromagnetic", "kind_of_order_is_decided_in_this_method": false}, "notes_on_the_results": {"notes": ["The conductivity isn't settled, since at 300 K the calculated widths of its phonons are on average 10.1% of their frequencies, and we trust this perturbation theory only up to 8%. The fitted force constants give no imaginary phonon.", "The solution itself came to 1.03 W/(m K), as a mean over directions. That and the figures below may be far off, and count as no values. In our tests, crystals that were too anharmonic mostly came out at 0.4 to 0.9 times their measured conductivities, but CuI at 4 times. The force constants were fitted to the forces in 70 randomly displaced supercells, with Born charges found by perturbation theory with PBEsol+U, on the crystal as relaxed in that, with a U of 5 eV on Ag.", "By direction, the solution came to 1.60 W/(m K) along a, 0.85 along b and 0.77 along c, and its principal values are 0.61, 0.85 and 1.64. The lowest lies 11° from the normal to a and b.", "The heat capacity is 2.68 MJ/(m³ K). In displacements as large as classical thermal motion's, the cubic forces are 20% of the harmonic ones. The strongest bonds set that figure, which says little of a loosely held atom. Over all the modes, most of which carry little heat, the phonons' widths are on average 10.1% of their frequencies. Four-phonon collisions make 25% of the scattering of those that carry the heat.", "Half of the heat is carried by phonons below 42 cm⁻¹, and nine tenths below 272, in a spectrum that reaches 567 and whose widest gap runs from 491 to 528. Half is carried by free paths of over 2.0 nm, in modes that hold 1.8% of the heat capacity. Half is carried by phonons that are faster than 1.6 km/s, and half by those that live longer than 1.2 ps. These medians follow whichever modes still carry the heat, so more scattering can raise them. Those figures are of the mean over directions. In the worst one, half of the heat is carried by modes that hold 1.1% of the heat capacity, and the carriers' velocities have a median component that way of 0.94 km/s, and their lifetimes a median of 1.3 ps. In the best, those are 1.6%, 1.4 km/s and 0.91 ps.", "By frequency, in steps of 50 cm⁻¹ from zero, the shares of the heat are 55, 14, 11, 5, 3, 5, 3 and 2%, with 3% above 400. By branch, counted from the lowest at each wavevector, the first 6 carry 18, 24, 11, 5, 2 and 1%, and the other 54 together 40%.", "These are the 8 modes with the largest shares of the heat on this mesh of 350 wavevectors, each with its number of equivalent wavevectors, its frequency, speed and lifetime, and their joint share: branch 2 at q = (1/5, 0, 0), ×2, 15 cm⁻¹, 2.3 km/s, 20 ps, 3.4%; branch 3 at q = (0, 1/7, 0), ×2, 30 cm⁻¹, 4.0 km/s, 4.7 ps, 2.6%; branch 2 at q = (1/5, 1/7, 0), ×4, 22 cm⁻¹, 2.1 km/s, 9.4 ps, 2.4%; branch 2 at q = (0, 1/7, 0), ×2, 15 cm⁻¹, 1.9 km/s, 16 ps, 2.1%; branch 1 at q = (1/5, 0, −1/5), ×2, 13 cm⁻¹, 2.1 km/s, 12 ps, 1.9%; branch 3 at q = (1/5, 0, −1/5), ×2, 28 cm⁻¹, 4.1 km/s, 2.9 ps, 1.8%; branch 2 at q = (1/5, 1/7, −1/5), ×4, 21 cm⁻¹, 2.1 km/s, 6.2 ps, 1.6%; branch 3 at q = (1/5, 1/7, −1/5), ×4, 38 cm⁻¹, 3.1 km/s, 2.1 ps, 1.3%. The modes nearest Γ also stand for the longer waves that the mesh misses, so their shares, and those of the lowest frequencies, depend on the mesh. The four-phonon rates are sampled at random, so the lifetime and share of a mode that is scattered mostly that way can be far off.", "It would be 20% higher without four-phonon scattering, the same with one isotope of each element, and the same by relaxation times, which treat every collision as resisting the flow. Tunnelling between modes gives 55% of it, or 0.57 W/(m K), which is left out of the shares of the heat above. Our own correction for the longest sound waves, which phono3py's mesh samples poorly, gives 5% of the conductivity. In grains of 100 nm, whose walls scatter every phonon, it is 1.00 W/(m K), or 97% as much. That includes 0.57 W/(m K) of tunnelling, which was calculated again with the walls' scattering added to the modes' widths. Of the heat in those grains, tunnelling aside, half is carried below 48 cm⁻¹ and nine tenths below 279, and the lowest three branches carry 49%. With tunnelling, the conductivity within such a grain is 1.55 W/(m K) along a, 0.81 along b and 0.75 along c. Tunnelling isn't calculated again for the mean values without four-phonon scattering and with one isotope of each element, but is held at 0.57 W/(m K).", "By the fitted force constants, the lowest optical mode at Γ is 32 cm⁻¹, moving the atoms mostly along a, with 68% of its kinetic energy on Ag, 20% on F and 12% on Sn; and the lowest mode of the waves that double the cell, at q = (0, 0, 1/2), is 27 cm⁻¹, moving the atoms mostly along a, with 60% of its kinetic energy on Ag, 21% on Sn and 18% on F. Under 40 cm⁻¹ the fit can be off by tens of cm⁻¹, and can hide a weak instability. A mode can be low because its atoms are heavy, so these shares needn't show which atom is held most loosely.", "At 300 K its phonons are strongly damped. Heat then also shifts their frequencies, which is left out, and can change the value by a third or more.", "A separate calculation of its harmonic spectrum, by frozen waves, found no imaginary mode at its own wavevectors.", "The remaining notes are on the crystal's structure and ground state.", "The magnetic order is undecided, since the lowest states are too close to rank with confidence.", "The gap depends on the order: in r²SCAN and on the same k-points, another state, with opposed spins and no net moment, has a gap that is 0.06 eV wider.", "Without a U, the gap in r²SCAN of a compound with moments on an open d shell can be several times too narrow."]}, "run_times": {"this_property": ["Drawing of randomly displaced supercells: 2 s on 4 vCPUs (AMD EPYC).", "r²SCAN single point, 74 runs (spin-polarised): from 47 s (60 atoms, 24 k-points) to 3.5 min (100 atoms, 32 k-points) on 16 vCPUs (AMD EPYC), summing to 2.1 h.", "PBEsol+U single point, 4 runs (20 atoms, spin-polarised): from 10 s (24 k-points, light settings) to 16 s (36 k-points) on 4 vCPUs (AMD EPYC), summing to 49 s.", "PBEsol+U single point, 2 runs (20 atoms, spin-polarised): 19 s (160 k-points) and 25 s (192 k-points) on 16 vCPUs (AMD EPYC).", "PBEsol+U search for the lowest filling of the orbitals, 2 runs (20 atoms, 12 k-points, spin-polarised, light settings): 10 s to 2.9 min each on 4 vCPUs (AMD EPYC).", "PBEsol+U relaxation (20 atoms, 72 k-points, spin-polarised, 7 steps): 23 s on 16 vCPUs (AMD EPYC).", "PBEsol+U single point with band energies, 3 runs (20 atoms, 160 k-points, spin-polarised): from 16 s (bands at 10 k-points) to 34 s (bands at 140 k-points) on 16 vCPUs (AMD EPYC), summing to 68 s.", "PBEsol+U DFPT permittivity and Born charges with their ground state (20 atoms, 160 k-points, further k-points of its own for the field's response, spin-polarised): 3.3 min on 16 vCPUs (AMD EPYC).", "phono3py and FourPhonon, phonon Boltzmann transport with three-phonon scattering and randomly sampled four-phonon processes, after a fit of force constants to given forces (20 atoms, 350 three-phonon q-points): 6.1 min on 16 vCPUs (Intel Xeon).", "Together these used 36 vCPU-hours."]}}